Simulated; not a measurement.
{"formula": "CdCON2H4Cl2", "space_group": "P-1", "property": "point defect", "of": {"defect": "Si on N's site", "site": ["N", "2i", 0.2288, 0.8386, 0.4151]}, "method": {"name": "r²SCAN+rVV10 supercell at one k-point, searched from several starting structures in PBEsol, corrected for its size, and set against HSE06's band edges", "program": "VASP 6.6.1, with our DFT code for the band edges and the permittivity, and pydefect 0.10.1 for the correction", "known_error": "Twenty-four acceptors' levels were 0.26 eV from measured ones on average, and mostly too deep; formation energies were 0.5 eV off for Schottky and Frenkel pairs, nearly all in halides, and a like calculation of neutral oxygen vacancies was 0.8 eV off."}, "notes": ["Charges from +1 to −1 were calculated, in a supercell of 88 atoms whose images lie 10.4 Å apart. There, at one mean-value k-point, away from Γ, VASP relaxed twelve defect structures with PBEsol, and then, with r²SCAN+rVV10, the best at each charge that the defect held. A relaxation stops, often at its first step in the second functional, once it is predicted to gain under 4 meV more in the first or 8 meV in the second, and that gain is counted. One that runs out of steps may have up to 50 meV left. The size correction (after Kumagai and Oba) uses a static permittivity of 4.6 to 6.9 by axis.", "The remaining notes are on the crystal's structure and ground state.", "The gap in r²SCAN+rVV10 is typically 20 to 30% too narrow, by our tests."], "caution": "Some of these results are doubtful; see the notes after them.", "structure": {"cell": {"a": 3.739, "b": 8.072, "c": 9.648, "alpha": 76.63, "beta": 85.81, "gamma": 83.45}, "sites": [["Cd", "2i", 0.2633, 0.3823, 0.1828], ["C", "2i", 0.3221, 0.9713, 0.3135], ["O", "2i", 0.2145, 0.1228, 0.3245], ["N", "2i", 0.2288, 0.8386, 0.4151], ["N", "2i", 0.4802, 0.0613, 0.8011], ["H", "2i", 0.0828, 0.8579, 0.5041], ["H", "2i", 0.3343, 0.7182, 0.4134], ["H", "2i", 0.3727, 0.182, 0.801], ["H", "2i", 0.3698, 0.964, 0.8697], ["Cl", "2i", 0.19, 0.695, 0.9894], ["Cl", "2i", 0.2933, 0.5015, 0.6816]], "relaxed_in": "r²SCAN+rVV10", "starting_structure": "a measured one from the Crystallography Open Database"}, "values": {"host_band_gap_eV": 5.25, "stable_charges": [1, -1], "transition_levels": [{"charges": "+1/-1", "above_valence_band_eV": 3.18, "below_conduction_band_eV": 2.08}], "formation_energy_with_fermi_level_at_valence_band_top_eV": {"+1": 5.02, "0": 8.47, "-1": 11.38}, "formation_energy_with_fermi_level_in_mid_gap_eV": 7.65, "growth_for_these_energies": {"chemical_potentials_from_elements_at_0_K_eV": {"Si": -4.61, "N": 0.0}, "in_equilibrium_with": ["the phases into which the crystal would decompose, in its place", "elemental C", "solid CdCO₃ from the Materials Project", "solid NH₄Cl from the Materials Project", "solid Cd(NH₃)₂Cl₂ from the Materials Project", "solid NH₄CdCl₃ from the Materials Project", "solid SiO₂ from the Materials Project"]}, "capture_of_a_carrier": {"charge_before": -1, "captures": "hole", "zero_phonon_line_eV": 2.91, "relaxation_energy_eV": 1.62, "mean_phonon_energy_meV": null, "huang_rhys_factor": null, "classical_barrier_to_nonradiative_capture_eV": null, "emission_peak_if_radiative_eV": 1.29, "emission_width_at_300_K_eV": 0.75}}, "ground_state": {"method": "r²SCAN+rVV10", "program": "our DFT code", "energy_above_hull_meV_per_atom": 11, "magnetic_order": "none"}, "notes_on_the_results": {"notes": ["Aligned by the mean electrostatic potential, HSE06's valence-band top lies 0.66 eV below r²SCAN+rVV10's, and its conduction-band bottom 0.32 eV above r²SCAN+rVV10's, whose gap is 4.28 eV with the supercell's settings. Unless it is said below, a deep level stays put while those edges move, so its depth changes by that edge's shift.", "The level (+1/−1) takes more than one electron at once (negative U), and there the charge 0 lies 0.27 eV higher.", "At a charge of −1, it has 2 H at 1.47 Å and 1 C at 1.88 Å, where N had 2 H at 1.01 Å and 1 C at 1.33 Å, and one Cd atom has moved 2.1 Å towards the defect's site. At a charge of +1, it has 2 H at 1.46 Å and 1 C at 1.88 Å, where N had 2 H at 1.01 Å and 1 C at 1.33 Å, and lies 0.8 Å off the site, and one H atom has moved 1.1 Å away from the defect's site.", "By these energies the crystal can't form from Cl₂, H₂, N₂ and O₂ at 1000 K and 1 bar (−1.20 eV for Cl, −0.71 eV for H, −1.03 eV for N and −1.10 eV for O), so, of the growths that its competing phases allow, the one that needs the least of those gases is taken, whether or not it is the best. These energies put the crystal 8 meV per atom above its competing phases of other formulas, which is within the functional's error, so it is taken as level with them, which narrows the chemical potentials' range or fixes them.", "At a charge of −1 the defect can capture a hole from the valence-band top, which frees 2.91 eV. The atoms then rearrange, by 23.5 amu^½ Å in mass-weighted distance, and give 1.62 eV to phonons, so the emission peaks at 1.29 eV. Of that relaxation, 0.30 eV is the correction for the cell's size, mostly for the ions' polarisation beyond it. The motion and its forces are only those within the cell. An atom moves by 1.5 Å or more, so that distance is too long if a like site lies nearer. By the forces that set off that motion, the phonons' mean energy is 43 meV, and so the Huang–Rhys factor is 38. That makes the band 0.62 eV wide at half its height in the cold, and 0.75 eV at 300 K. The two states' parabolas cross 0.25 eV up, which is the classical barrier to capture without light. Any error in HSE06's gap passes into these energies. This capture is at the level (0/−1), 2.91 eV above the valence-band top and 2.35 eV below the conduction-band bottom. That isn't among the levels above, since the state at a charge of 0 misses being stable by 0.27 eV where it comes nearest. In that state, with one unpaired electron and 66% of the atoms' spin on one Si, it has 2 H at 1.47 Å and 1 C at 1.90 Å, where N had 2 H at 1.01 Å and 1 C at 1.33 Å, and lies 0.7 Å off the site, and one H atom has moved 1.7 Å away from the defect's site. One pair of parabolas doesn't describe so long a move, so the phonons' energy, the Huang–Rhys factor and the barrier can't be trusted. The hole is taken from its band's edge, though by this method it first traps itself in this crystal, by 0.77 eV, which would lower the zero-phonon line by as much. In our tests in GaN, this method's emission peaks were 0.15 to 0.9 eV too low.", "It didn't settle on every site, so a lower one may have been missed.", "Only the nearest neighbours are listed, so longer bonds may be left out. HSE06 often makes so wide a gap too narrow, by a few tenths of an eV or, in the widest, by over 2 eV, so levels may lie further from one edge or both than is given, and one just inside the true gap may be missed. The edges' error also passes into the formation energies of charged states, and of those with a shallow or localised carrier."]}, "run_times": {"this_property": ["Our DFT code, r²SCAN single point (22 atoms, 36 k-points): 17 s on 4 vCPUs (AMD EPYC).", "Our DFT code, r²SCAN single point (22 atoms, 144 k-points): 12 s on 16 vCPUs (AMD EPYC).", "Our DFT code, r²SCAN single point with band energies, 2 runs (22 atoms, 36 k-points): 7 s (bands at 29 k-points) and 14 s (bands at 131 k-points) on 16 vCPUs (AMD EPYC).", "Our DFT code, HSE06 single point with band energies (22 atoms, 20 k-points, bands at 2 k-points): 46 s on 16 vCPUs (AMD EPYC).", "Our DFT code, r²SCAN single point with band energies (22 atoms, 96 k-points, bands at 4 k-points): 9 s on 16 vCPUs (AMD EPYC).", "Our DFT code, r²SCAN DFPT Γ-point phonons, permittivity and Born charges with their ground state (22 atoms, 36 k-points, further k-points of its own for the field's response): 41 s on 16 vCPUs (AMD EPYC).", "pydefect, finite-size charge corrections, 14 runs: 2 to 3 s each on 4 vCPUs, summing to 33 s.", "Its runs, timed or not, include those on the perfect crystal, and any on an element, but not those behind its hull of competing phases."]}}